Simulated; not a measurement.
{"formula": "NaGa(CO3)2", "space_group": "R-3", "property": "band gap", "method": {"name": "HSE06, without phonons or spin–orbit coupling, but for the values that name the coupling", "program": "dft", "known_error": "In our tests on crystals other than halides to which it gave 4 to 6 eV, HSE06 missed 14 measured band gaps by 0.4 eV on average, nearly always too narrow, and 28 edges of absorption by as much, either way."}, "notes": ["HSE06's band edges were sought on its k-mesh, at points where the ground state's bands lie at or near their edges, and where its own levels pointed to a narrower gap. So a place that symmetry doesn't fix is usually taken from those bands, and is only rough.", "Coordinates of k are in the reciprocal axes of the conventional cell."], "structure": {"cell": {"a": 4.681, "c": 15.915}, "sites": [["Na", "3a", 0, 0, 0], ["Ga", "3b", 0, 0, 0.5], ["C", "6c", 0, 0, 0.2368], ["O", "18f", 0.0354, 0.2902, 0.2385]], "relaxed_in": "r²SCAN", "starting_structure": "a calculated one, made by putting other elements into a structure from the Materials Project or the Crystallography Open Database and relaxing it with the learned potential PET-OMat"}, "values": {"band_gap_eV": 5.93, "gap_type": "indirect", "valence_top_at": "near k = (0.58, −0.4, 0.11)", "conduction_bottom_at": "zone-boundary point k = (0, 0, 1.5)", "least_direct_gap_eV": 6.77, "least_direct_gap_at": "near k = (0.01, 0.02, 1.21)", "band_gap_with_spin_orbit_eV": 5.93}, "ground_state": {"method": "r²SCAN", "program": "dft", "energy_above_hull_meV_per_atom": 0, "band_gap_eV": 4.64, "magnetic_order": "none"}, "notes_on_the_results": {"notes": ["Spin–orbit coupling doesn't change the gap in r²SCAN on this structure, and so is taken not to change HSE06's."]}, "run_times": {"this_property": ["HSE06 single point with band energies (10 atoms, 4×4×4 k-mesh, bands at 4 k-points): 9 s on 16 vCPUs (Intel Xeon 6975P-C).", "r²SCAN+SOC single point with band energies (10 atoms, 100 k-points, with a search for the band edges over many further k-points): 7 s on 16 vCPUs (Intel Xeon).", "Together these used 4.3 vCPU-minutes.", "Of these, the runs added for a study of the band edges with spin–orbit coupling (methods run: r²SCAN+SOC) used 1.9 vCPU-minutes.", "A calculation may also rest on runs that weren't added for it."]}}